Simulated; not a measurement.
{"title": "CBr₄(g) → CBr₃* + Br*, at a threefold atom at the trench's edge and the dimer atom that it bears (bare In and bare As) on InAs(001)-β2(2×4)", "sort": "dissociative adsorption", "process": "epitaxy on InAs from the vapour, or its doping, pretreatment or contamination", "equation": "CBr₄(g) → CBr₃* + Br*", "surface": "InAs(001)-β2(2×4): two As dimers on top and one in a trench. It is clean. The site is a threefold atom at the trench's edge and the dimer atom that it bears (In and As), which are bare. In the equation, * marks a group on the surface.", "molecules": ["carbon tetrabromide"], "series": [{"series": "dissociative adsorption, as the crystal changes (reaction: CBr₄(g) → CBr₃* + Br*; face: (001)-β2(2×4); cover of the other sites: none; site: a threefold atom at the trench's edge and the dimer atom that it bears)", "what_changes": "the crystal", "here": "InAs, at a threefold atom at the trench's edge and the dimer atom that it bears (bare In and bare As)"}, {"series": "dissociative adsorption, as the reaction changes (crystal: InAs; face: (001)-β2(2×4); cover of the other sites: none; at a threefold atom at the trench's edge and the dimer atom that it bears (bare In and bare As))", "what_changes": "the reaction", "here": "CBr₄(g) → CBr₃* + Br*"}, {"series": "dissociative adsorption, as the site changes (reaction: CBr₄(g) → CBr₃* + Br*; crystal: InAs; face: (001)-β2(2×4); cover of the other sites: none)", "what_changes": "the site", "here": "at a threefold atom at the trench's edge and the dimer atom that it bears (bare In and bare As)"}], "method": {"slab": "The slab has 7 atomic layers, and was built at the bulk's r²SCAN+rVV10 lattice constants. Its lowest two layers are held, as is the underside's ending of H on three dangling bonds in four. The top's reconstruction and cover were chosen, and weren't tested against others. For this record DFT relaxed all but the 56 held atoms of the slab's 124 (In₄₄As₅₆H₂₄), in a periodic cell of 17.20 by 17.20 Å at 90° (2.96 nm²) that is 30 Å high.", "dft": "Plane-wave PAW DFT in our DFT code, with a cutoff of 510 eV (around which the plane waves fade out), the single k-point (0.25, 0.25), Gaussian smearing of 0.02 eV and a dipole correction. Each gas is one molecule in a box, at the same cutoff. Structures were converged on r²SCAN+rVV10's own forces, to 0.03 eV/Å unless a doubt says otherwise, by our optimiser, in which a learned potential only chooses the next point. Each energy is then a single point with a search for lower electronic states, magnetic ones included. The values in HSE06-D3(BJ), rev-vdW-DF2 and RPBE are such single points on r²SCAN+rVV10's structures, and not those methods' own minima or saddles. RPBE has no dispersion term, so can put a state that dispersion binds, as it does a large adsorbed molecule, far too high.", "search": "Paths were searched with the potential PET-MAD (PET-MAD-S 1.6, learned from r²SCAN without spin), with D3(BJ) added. From 2 choices of reacting atoms it relaxed 282 poses with the bonds half made, tried to climb from 0 of them to saddles, and drove the bonds from 30 other starts, and found 9 paths, repeats included. The choices were of these sorts: CBr₃ goes to the In atom and Br to the As atom; CBr₃ goes to the As atom and Br to the In atom. 2 of the lowest paths were then tried in DFT. A path, or another reaction altogether, may exist.", "zero_point_terms": "They are harmonic, from the vibrations of 11 atoms at and around the reacting bonds, with all the others held. Each is for r²SCAN+rVV10's own states, and needn't suit a method whose value is between others.", "warnings": "The optimiser's points go through the program's interface for dynamics, which can warn of a trajectory's energy whenever the search jumps to an unrelated structure. A real change of electronic state at a given structure shows against its single point, and is then listed as a doubt."}, "known_errors": ["This sort of step missed our check against measurements. Against 3 measured activation energies of hydrides' and HCl's sticking on Si(001) and Ge(001), with zero-point terms added and the lowest of our mechanisms for each, r²SCAN+rVV10 was off by 0.33 eV on average (98% of their mean size), and too low in each. On the same structures the error was 0.26 eV (77%) in HSE06-D3(BJ), 0.21 eV (62%) in rev-vdW-DF2, 0.19 eV (57%) in RPBE. An apparent activation energy of sticking is only a rough measure of the saddle's energy from the gas.", "In 94 random steps of this kind, a second search with two to four times the tries found a path more than 0.1 eV lower, or one with no barrier, in 6, where barriers averaged 1.0 eV. Six slower ones hadn't ended, and neither search can find a mechanism that wasn't among its routes.", "On our structures, mostly of non-metals, VASP's single points repeated 133 of r²SCAN+rVV10's barriers to 0.008 eV on average (1% of their mean size), and 159 reaction energies to 0.012 eV (1%). A finer k-mesh moved such values by under 0.01 eV on average (under 1%), and by 0.17 eV at most.", "Energies are electronic ones, extrapolated to no smearing, with no zero-point, thermal or entropy terms and no spin–orbit coupling. They hold for this slab and coverage, and the slab's size wasn't varied for this case."], "reacting_bonds": {"where_the_product's_search_began": "CBr₃ goes to the As atom and Br to the In atom", "bonds_to_form": ["C125–As4", "Br126–In14"], "bonds_to_break": ["C125–Br126"]}, "outcome": "No path for this step was found, so the barrier is unknown. One search ended thus: “A fragment took another site first.” The product is the lowest that a separate search with the potential found, relaxed by DFT.", "values": [{"quantity": "barrier", "definition": "No path was found.", "eV": null}, {"quantity": "adsorption energy", "definition": "The energy of the adsorbed complex less that of the reactants apart. It's negative where the gas binds, before it reacts. Only places near the reacting sites were searched.", "eV": {"r²SCAN+rVV10": -0.83, "HSE06-D3(BJ)": -1.02, "rev-vdW-DF2": -0.73, "RPBE": 0.11}, "agreement": "The slab's 3 methods with dispersion agree on the sign, and span 0.29 eV, or 35% of r²SCAN+rVV10's value. RPBE, without dispersion, has the opposite sign to r²SCAN+rVV10.", "zero_point_term_to_add_eV": {"r²SCAN+rVV10": 0.0}}, {"quantity": "reaction energy", "definition": "The energy of the surface after the step less that of the reactants apart. It's negative where the step releases energy.", "eV": {"r²SCAN+rVV10": -2.54, "HSE06-D3(BJ)": -2.82, "rev-vdW-DF2": -2.2, "RPBE": -1.25}, "agreement": "The slab's 3 methods with dispersion agree on the sign, and span 0.62 eV, or 24% of r²SCAN+rVV10's value. RPBE, without dispersion, has the same sign as r²SCAN+rVV10.", "zero_point_term_to_add_eV": {"r²SCAN+rVV10": 0.02}}], "states": {"about": "All of these are r²SCAN+rVV10's, unless a key names another method. An atom's number is its place in the cell, and a bonded neighbour is any atom within about 1.3 times the sum of the covalent radii, which at a saddle can be a mere contact. Energies count from the surface before the step, with any arriving gas far away. Bader's charges are left out where their basins were doubtful, and on a slab with covalent bonds between like atoms, where their signs can mislead. Löwdin's are on another scale, and are too positive by the electrons that their orbitals miss, as their mean shows. A slab's gap and edges are those of the whole thin slab at its k-points, surface states and underside included, so they aren't the material's own. Those points omit Γ, so they can overstate even the slab's gap, and serve only to compare states. Where a molecule has no bound empty level, its LUMO is a state of its box. The dipole is the whole cell's, and is positive where its positive end is on top.", "in_order": [{"state": "the surface before the step", "is": "a minimum", "bonded_neighbours_Å": {"As4": "As6 2.48, In14 2.59, In13 2.71", "In14": "As4 2.59, As31 2.61, As27 2.65"}, "loewdin_charges_e": {"As4": -0.12, "In14": 0.36, "mean of all atoms": 0.03}, "gap_eV": {"r²SCAN+rVV10": 1.1, "HSE06-D3(BJ)": 1.47}, "band_edges_from_the_vacuum_eV": {"r²SCAN+rVV10": {"highest_filled": -5.26, "lowest_empty": -4.15}, "HSE06-D3(BJ)": {"highest_filled": -5.45, "lowest_empty": -3.98}}, "dipole_e_Å": -0.65}, {"state": "the arriving gas", "is": "a molecule of CBr₄", "lengths_Å": {"C125–Br126": 1.94}, "bonded_neighbours_Å": {"C125": "Br126 1.94, Br127 1.94, Br129 1.94, Br128 1.94", "Br126": "C125 1.94"}, "loewdin_charges_e": {"C125": -0.11, "Br126": 0.07, "mean of all atoms": 0.04}, "homo_lumo_gap_eV": {"r²SCAN+rVV10": 3.76, "HSE06-D3(BJ)": 4.81}}, {"state": "the adsorbed complex", "is": "a minimum off the path, the lowest that was found with the gas whole, which may lie at another site", "energy_eV": -0.83, "lengths_Å": {"C125–Br126": 2.01, "Br126–In14": 2.95, "Br128–As28": 2.96}, "bonded_neighbours_Å": {"In14": "As4 2.61, As31 2.62, As27 2.67, Br126 2.95", "As28": "As24 2.48, In41 2.69, In44 2.69, Br128 2.96", "C125": "Br127 1.93, Br129 1.99, Br128 1.99, Br126 2.01", "Br126": "C125 2.01, In14 2.95", "Br128": "C125 1.99, As28 2.96"}, "loewdin_charges_e": {"In14": 0.33, "As28": -0.14, "C125": -0.2, "Br126": 0.13, "Br128": 0.06, "mean of all atoms": 0.03}, "gap_eV": {"r²SCAN+rVV10": 1.1, "HSE06-D3(BJ)": 1.46}, "dipole_e_Å": -0.77, "other_bonds_since_the_reactants": "As28–Br128 and As32–Br129 formed"}, {"state": "the surface after the step", "is": "a minimum", "energy_eV": -2.54, "lengths_Å": {"C125–As4": 2.0, "Br126–In14": 2.53, "C125–Br126": 4.82}, "bonded_neighbours_Å": {"As4": "C125 2.00, As6 2.47, In14 2.71, In13 2.74", "In14": "Br126 2.53, As31 2.63, As27 2.65, As4 2.71", "C125": "Br127 1.94, Br128 1.94, Br129 1.98, As4 2.00", "Br126": "In14 2.53"}, "loewdin_charges_e": {"As4": 0.24, "In14": 0.37, "C125": -0.23, "Br126": -0.3, "mean of all atoms": 0.03}, "gap_eV": {"r²SCAN+rVV10": 1.12, "HSE06-D3(BJ)": 1.49}, "band_edges_from_the_vacuum_eV": {"r²SCAN+rVV10": {"highest_filled": -5.28, "lowest_empty": -4.16}, "HSE06-D3(BJ)": {"highest_filled": -5.48, "lowest_empty": -3.99}}, "dipole_e_Å": -0.67}]}, "structures": {"about": "Positions in Å of the reacting groups and the atoms that hold them, with the vacuum along +z. The slab is periodic in its plane, so two bonded atoms may be printed a cell apart. The minima and saddles are r²SCAN+rVV10's.", "the surface before the step": "As4 8.64 7.35 16.25; As6 8.64 9.83 16.26; In13 6.55 6.69 14.65; In14 10.19 6.61 14.31; As27 10.88 4.29 13.22; As31 10.94 8.60 12.80", "the surface after the step": "As4 8.69 7.47 15.75; As6 8.69 9.89 16.24; In13 6.38 6.63 14.55; In14 10.89 6.58 14.43; As27 10.87 4.25 13.17; As31 10.92 8.61 12.76; C125 8.78 6.67 17.58; Br126 13.16 6.67 15.55; Br127 10.45 7.09 18.46; Br128 7.28 7.24 18.68; Br129 8.66 4.72 17.27"}, "run_times": ["relaxations with the learned potential PET-MAD and D3(BJ) (124 atoms): 26 s on 8 vCPUs (AMD EPYC).", "search for the step's paths with the learned potential PET-MAD and D3(BJ), 2 runs (129 atoms): 3,246 to 6,913 s each on 16 vCPUs (AMD EPYC).", "r²SCAN+rVV10 relaxation in our DFT code, with the learned potential PET-MAD choosing the steps, 10 runs (124 to 129 atoms): 107 to 949 s each on 16 vCPUs (AMD EPYC, Intel Xeon).", "r²SCAN+rVV10 single point in our DFT code, with a search for lower electronic states, 10 runs (124 to 129 atoms): 218 to 885 s each on 16 vCPUs (AMD EPYC, AMD EPYC 9755, Intel Xeon, Intel Xeon 6975P-C, Intel Xeon Platinum 8375C).", "r²SCAN+rVV10 relaxation of a molecule in our DFT code, with the learned potential PET-MAD choosing the steps (5 atoms): 15 s on 8 vCPUs (AMD EPYC).", "r²SCAN+rVV10 single point of a molecule in our DFT code, with a search for lower electronic states (5 atoms): 13 s on 8 vCPUs (AMD EPYC).", "r²SCAN+rVV10 search for saddles and their ends in our DFT code, with the learned potential PET-MAD choosing the steps, 2 runs (129 atoms): 2,888 to 25,806 s each on 16 vCPUs (AMD EPYC, Intel Xeon).", "search for the lowest product with the learned potential PET-MAD and D3(BJ) (129 atoms): 453 s on 16 vCPUs (AMD EPYC).", "rev-vdW-DF2 single point of a molecule in our DFT code, with a search for lower electronic states (5 atoms): 54 s on 8 vCPUs (Intel Xeon).", "RPBE single point of a molecule in our DFT code, with a search for lower electronic states (5 atoms): 26 s on 8 vCPUs (Intel Xeon).", "HSE06-D3(BJ) single point of a molecule in our DFT code, with a search for lower electronic states (5 atoms): 25 s on 8 vCPUs (AMD EPYC 9755).", "rev-vdW-DF2 single point in our DFT code, with a search for lower electronic states, 6 runs (124 to 129 atoms): 139 to 693 s each on 16 vCPUs (AMD EPYC, Intel Xeon).", "RPBE single point in our DFT code, with a search for lower electronic states, 6 runs (124 to 129 atoms): 146 to 374 s each on 16 vCPUs (AMD EPYC, AMD EPYC 9755, Intel Xeon).", "HSE06-D3(BJ) single point in our DFT code, with a search for lower electronic states (124 atoms): 46 s on one H200.", "HSE06-D3(BJ) single point in our DFT code, with a search for lower electronic states, 4 runs (129 atoms): 45 to 47 s each on one H100.", "r²SCAN+rVV10 force constants by finite differences in our DFT code, 6 runs (124 to 129 atoms): 1,152 to 7,541 s each on 16 vCPUs (AMD EPYC, AMD EPYC 9755, Intel Xeon).", "r²SCAN+rVV10 force constants by finite differences in our DFT code (5 atoms): 112 s on 8 vCPUs (AMD EPYC 9755).", "HSE06-D3(BJ) single point in our DFT code, with a search for lower electronic states (124 atoms): 912 s on 32 vCPUs (AMD EPYC)."]}